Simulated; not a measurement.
{"formula": "C2H10CdCl4N2", "space_group": "P2_1/c", "property": "band gap under pressure", "method": {"name": "r²SCAN+rVV10, from cells of slightly less and more volume with the shape and atoms relaxed, at 0 K", "program": "dft", "known_error": "In our tests of r²SCAN on nine mostly stiff crystals without moments, the gap's dE/d ln V was on average 1.0 eV from the measured one and its dE/dP 7 meV per GPa, though a soft crystal's error per GPa can be many times that."}, "notes": ["Its molecules, chains or layers are only weakly bound to one another, so the modulus, and any slope per GPa, is rough.", "The remaining notes are on the crystal's structure and ground state.", "The gap in r²SCAN+rVV10 is typically 20 to 30% too narrow, by our tests."], "caution": "Some of these results are doubtful; see the notes after them.", "structure": {"cell": {"a": 8.602, "b": 7.313, "c": 7.235, "beta": 92.7}, "sites": [["N", "4e", 0.2823, 0.0192, 0.4725], ["H", "4e", 0.1923, 0.55, 0.0321], ["H", "4e", 0.2698, 0.4933, 0.8302], ["H", "4e", 0.2714, 0.1575, 0.5016], ["H", "4e", 0.4392, 0.6979, 0.0125], ["H", "4e", 0.4401, 0.535, 0.1944], ["Cd", "2a", 0, 0, 0], ["C", "4e", 0.4349, 0.5521, 0.0443], ["Cl", "4e", 0.0397, 0.7029, 0.2041], ["Cl", "4e", 0.2967, 0.0498, 0.0296]], "relaxed_in": "r²SCAN+rVV10", "starting_structure": "a measured one from the Crystallography Open Database"}, "values": {"gap_slope_with_pressure_meV_per_GPa": 12.3, "gap_slope_with_log_volume_eV": -0.36, "least_direct_gap_slope_with_log_volume_eV": -1.09, "hydrostatic_bulk_modulus_GPa": 29.1}, "ground_state": {"method": "r²SCAN+rVV10", "program": "dft", "energy_above_hull_meV_per_atom": 59, "band_gap_eV": 3.98, "magnetic_order": "none"}, "notes_on_the_results": {"notes": ["With 2% less and more volume (steps of 0.02 in ln V), and the shape and atoms relaxed, the pressure changes by +0.61 and −0.55 GPa, which is a bulk modulus of 29.1 GPa. Each 1% of volume changes a by 0.34%, b by 0.29% and c by 0.38%, and the angles too.", "The r²SCAN+rVV10 gap changes by +8 meV when squeezed and by −7 meV when stretched, so dE/d ln V is −0.36 eV and dE/dP is 12.3 meV per GPa.", "The least direct gap changes by +21 meV when squeezed and by −23 meV when stretched, so its dE/d ln V is −1.09 eV and its dE/dP is 37.5 meV per GPa.", "A slope of under 1 eV in the volume is within the method's error, so even its sign is unsure."]}, "run_times": {"this_property": ["r²SCAN+rVV10 relaxation in a fixed cell, 9 runs (38 atoms, 90 k-points): from 15 s (1 step) to 40 s (6 steps) on 16 vCPUs (AMD EPYC), summing to 3.9 min.", "r²SCAN+rVV10 single point with band energies, 3 runs (38 atoms, 24 k-points, bands at 35 k-points): 8 to 9 s each on 16 vCPUs (AMD EPYC), summing to 26 s.", "Together these used 70 vCPU-minutes."]}}